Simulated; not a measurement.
{"formula": "CoGe2", "space_group": "Cmce", "property": "Raman spectrum", "method": {"name": "harmonic modes at Γ, from force constants by perturbation theory in r²SCAN", "program": "The DFT code, with our own scripts for the modes and their symmetries", "known_error": "In our tests on 8 metals, half of 23 measured Raman lines were met within 2.1%, but three were 13 to 15% off."}, "notes": ["Only a few kinds of bond are examined in naming a mode's motion, so it may also stretch others.", "The lines' areas aren't calculated.", "The k-points can move a metal's low modes far: in our tests a denser mesh raised one by half in one metal, and made a large imaginary one real in another.", "The remaining notes are on the crystal's structure and ground state.", "r²SCAN puts the magnetic metals Cr, Fe and Co too low in energy beside many of their compounds, so one that has been made can seem unstable, most of all where that element is among its competing phases."], "caution": "Some of these results are doubtful; see the notes after them.", "structure": {"cell": {"a": 10.793, "b": 5.6, "c": 5.607}, "sites": [["Co", "8d", 0.117, 0, 0], ["Ge", "8e", 0.25, 0.2481, 0.25], ["Ge", "8f", 0, 0.1585, 0.3415]], "relaxed_in": "r²SCAN", "starting_structure": "a calculated one from the Materials Project"}, "values": {"lines_allowed_by_symmetry": 18, "strongest_line_cm-1": null, "strongest_line_percent_of_area": null, "strongest_line_efficiency_1e-9_per_cm_per_sr": null, "total_efficiency_1e-9_per_cm_per_sr": null, "lines": [{"frequency_cm-1": 119, "symmetry": "B1g", "kinetic_energy_and_motion": "Ge 98%"}, {"frequency_cm-1": 120, "symmetry": "Ag", "kinetic_energy_and_motion": "Ge 100%"}, {"frequency_cm-1": 142, "symmetry": "B2g", "kinetic_energy_and_motion": "Ge 53%, Co 47%"}, {"frequency_cm-1": 145, "symmetry": "B1g", "kinetic_energy_and_motion": "Co 57%, Ge 43%"}, {"frequency_cm-1": 157, "symmetry": "B1g", "kinetic_energy_and_motion": "Ge 50%, Co 50%"}, {"frequency_cm-1": 161, "symmetry": "B2g", "kinetic_energy_and_motion": "Ge 81%, Co 19%"}, {"frequency_cm-1": 165, "symmetry": "Ag", "kinetic_energy_and_motion": "Ge 100%"}, {"frequency_cm-1": 166, "symmetry": "B3g", "kinetic_energy_and_motion": "Ge 78%, Co 22%; stretches Ge–Ge"}, {"frequency_cm-1": 170, "symmetry": "B3g", "kinetic_energy_and_motion": "Ge 99%; stretches Ge–Ge"}, {"frequency_cm-1": 202, "symmetry": "Ag", "kinetic_energy_and_motion": "Ge 96%; stretches Ge–Ge"}, {"frequency_cm-1": 220, "symmetry": "B2g", "kinetic_energy_and_motion": "Co 88%; stretches Co–Ge"}, {"frequency_cm-1": 227, "symmetry": "B1g", "kinetic_energy_and_motion": "Ge 59%, Co 41%; stretches Co–Ge and Ge–Ge"}, {"frequency_cm-1": 230, "symmetry": "B2g", "kinetic_energy_and_motion": "Ge 54%, Co 46%; stretches Co–Ge and Ge–Ge"}, {"frequency_cm-1": 231, "symmetry": "B3g", "kinetic_energy_and_motion": "Ge 100%; stretches Ge–Ge"}, {"frequency_cm-1": 238, "symmetry": "B1g", "kinetic_energy_and_motion": "Co 51%, Ge 49%; stretches Co–Ge"}, {"frequency_cm-1": 252, "symmetry": "B3g", "kinetic_energy_and_motion": "Ge 100%; stretches Ge–Ge"}, {"frequency_cm-1": 285, "symmetry": "Ag", "kinetic_energy_and_motion": "Co 96%; stretches Co–Ge"}, {"frequency_cm-1": 294, "symmetry": "B3g", "kinetic_energy_and_motion": "Co 77%, Ge 23%; stretches Co–Ge"}], "optical_modes_by_where_symmetry_allows_them": {"Raman": "4Ag + 5B1g + 4B2g + 5B3g", "infrared": "5B1u + 4B2u + 3B3u", "neither Raman nor infrared": "3Au"}}, "ground_state": {"method": "r²SCAN", "program": "dft", "energy_above_hull_meV_per_atom": 60, "magnetic_order": "none"}, "notes_on_the_results": {"notes": ["In r²SCAN the crystal has no gap, so any laser would be in resonance.", "A separate calculation of its harmonic spectrum, by frozen waves, found no imaginary mode at its own wavevectors."]}, "run_times": {"this_property": ["r²SCAN DFPT Γ-point phonons with their ground state (12 atoms, 560 k-points): 37 min on 16 vCPUs (AMD EPYC)."]}}